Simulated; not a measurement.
{"material": "NiAs on β-Ga₂O₃(100)", "family": "contacts to zinc oxide and gallium oxide", "design": {"semiconductor": "beta-Ga2O3", "face": "(100)", "contact": "NiAs"}, "name": "NiAs on β-Ga₂O₃(100)", "semiconductor": "beta-Ga2O3", "semiconductor_face": "(100)", "contact": "NiAs", "contact_structure": "NiAs type", "contact_space_group": "P6_3/mmc", "spin": "none, so any magnetic order is left out", "terminating_element": null, "segregated_element": null, "method": "Periodic cells of alternating semiconductor and contact, each with two interfaces and its own orientation of the contact, which takes the strain. The learned potential PET-MAD chose each cell's endings and arrangement. The DFT code then relaxed all but the semiconductor's middle in r²SCAN (PAW, 480 eV). A barrier joins r²SCAN's Fermi level to the bulk's HSE06 band edges through the electrostatic potential in that middle. It and the interface energy are means of the cell's two interfaces. The interface energy is against the bulk semiconductor and the strained contact, whose strain energy is the learned potential's, at the chemical potentials given, which are in the middle of any range that is left free, and against the pure element for any added atoms. That with no reservoir has each cell at the potentials that favour it least, of those that the two crystals allow. A relaxation has settled once its forces are under 0.12 eV/Å and the next step promises under 0.03 eV, or once they are under 0.35 eV/Å and two steps have gained under 0.03 eV.", "check_against_measurements": {"summary": "This method failed its comparison with measurements on such contacts. Against published electron barriers of 28 contacts on ZnO and β-Ga₂O₃, it was 0.57 eV off (root mean square), and 0.28 eV too low on average. The difference between two contacts was 0.75 eV off, which is worse than the 0.25 eV of predicting none, as it makes barriers vary with the metal far more than measured ones do. Compounds and interface energies are unchecked. That comparison came before the search was made to favour stoichiometric faces, and a rerun of most of its cases was still worse than predicting none. The calculated gaps of ZnO and β-Ga₂O₃ are only 2.50 and 4.19 eV, against a measured 3.35 (as quoted in Allen's thesis, University of Canterbury, 2008) and 4.88 (as quoted by Mock et al., Physical Review B 96, 245205, 2017), so hole barriers are probably too low. So these values are this method's, and aren't known to be a real contact's.", "properties": {}}, "notes": ["arsenic's chemical potential is against its layers as r²SCAN relaxed them, which lie much further apart than in grey arsenic", "every interface is clean and at 0 K; the search lets the outer 3 to 4 Å of each crystal mix, which for a reactive metal can take up most or all of the contact, as that may be only 11 Å thick", "the search is short and can miss the lowest arrangement, and the barriers have no image lowering or band bending", "the k-mesh is shifted to leave out the zone's centre, so states at a band's very edge aren't sampled; a negative barrier means that the Fermi level lies in the band, and its size is rough", "in choosing the cells, any more or less O than a stoichiometric face has was priced at whichever end of the semiconductor's range of chemical potentials favours it least"], "caution": "Some of these results are doubtful; see the notes after them.", "electron_barrier_eV": 1.33, "hole_barrier_eV": 2.85, "hse06_band_gap_eV": 4.19, "interface_energy_J_per_m2": 1.46, "interface_energy_with_no_reservoir_J_per_m2": 1.72, "values_are": "means over the cells", "cells_without_a_result": 0, "barrier_standard_error_eV": 0.19, "barrier_standard_error_is": "from the 0.27 eV by which such a contact's cells usually scatter", "chemical_potentials_against_the_elements_eV": {"Ga": -2.61, "O": -1.74, "Ni": -0.29, "As": -0.29}, "cells": [{"contact_face": "(10-10)", "contact_strains_percent": [2.5, -4.7], "area_angstrom2": 70.6, "formula": "As40Ga64Ni32O96", "electron_barrier_eV": 1.34, "hole_barrier_eV": 2.85, "interface_energy_J_per_m2": 1.47, "k_mesh": [4, 2, 1], "largest_force_eV_per_angstrom": 0.043, "relaxation_settled": true, "thickest_mixed_layer_angstrom": 0.0, "contact_atoms": 72, "contact_atoms_over_3.6_angstrom_from_the_semiconductors": 64, "structure_from_the_learned_potential": {"lattice_angstrom": [[-6.077, 0.0, 0.0], [-3.038, -11.616, 0.0], [-0.501, 4.283, 40.974]], "species": ["As", "As", "As", "As", "Ni", "Ni", "Ni", "Ni", "Ni", "Ni", "Ni", "Ni", "As", "As", "As", "As", "As", "As", "As", "As", "O", "O", "O", "O", "O", "O", "O", "O", "Ga", "Ga", "Ga", "Ga", "Ga", "Ga", "Ga", "Ga", "O", "O", "O", "O", "O", "O", "O", "O", "Ga", "Ga", "Ga", "Ga", "Ga", "Ga", "Ga", "Ga", "O", "O", "O", "O", "O", "O", "O", "O", "O", "O", "O", "O", "O", "O", "O", "O", "Ga", "Ga", "Ga", "Ga", "Ga", "Ga", "Ga", "Ga", "O", "O", "O", "O", "O", "O", "O", "O", "Ga", "Ga", "Ga", "Ga", "Ga", "Ga", "Ga", "Ga", "O", "O", "O", "O", "O", "O", "O", "O", "O", "O", "O", "O", "O", "O", "O", "O", "Ga", "Ga", "Ga", "Ga", "Ga", "Ga", "Ga", "Ga", "O", "O", "O", "O", "O", "O", "O", "O", "Ga", "Ga", "Ga", "Ga", "Ga", "Ga", "Ga", "Ga", "O", "O", "O", "O", "O", "O", "O", "O", "O", "O", "O", "O", "O", "O", "O", "O", "Ga", "Ga", "Ga", "Ga", "Ga", "Ga", "Ga", "Ga", "O", "O", "O", "O", "O", "O", "O", "O", "Ga", "Ga", "Ga", "Ga", "Ga", "Ga", "Ga", "Ga", "O", "O", "O", "O", "O", "O", "O", "O", "As", "As", "As", "As", "As", "As", "As", "As", "Ni", "Ni", "Ni", "Ni", "Ni", "Ni", "Ni", "Ni", "As", "As", "As", "As", "As", "As", "As", "As", "Ni", "Ni", "Ni", "Ni", "Ni", "Ni", "Ni", "Ni", "As", "As", "As", "As", "As", "As", "As", "As", "Ni", "Ni", "Ni", "Ni", "Ni", "Ni", "Ni", "Ni", "As", "As", "As", "As"], "cartesian_positions_angstrom": [[-3.164, -1.409, -16.828], [-4.679, -7.214, -16.859], [-8.511, -10.168, -16.718], [-6.953, -4.269, -16.733], [-6.375, -10.874, -15.896], [-3.009, -3.555, -15.886], [-2.593, -7.939, -15.9], [-6.764, -6.494, -15.885], [-4.816, -5.114, -15.732], [-5.161, -0.819, -15.673], [-4.548, -9.321, -15.718], [-1.184, -2.0, -15.637], [-2.745, -5.858, -14.676], [-5.008, -2.971, -14.612], [-6.61, -8.558, -14.661], [-4.418, -11.454, -14.594], [-3.745, -8.078, -13.784], [-5.611, -6.314, -13.765], [-3.724, -0.245, -13.706], [-2.692, -2.519, -13.704], [-7.607, -9.931, -10.996], [-4.552, -4.131, -10.998], [-4.578, -9.932, -10.995], [-7.598, -7.412, -10.975], [-1.489, -4.134, -10.991], [-4.562, -1.608, -10.975], [-1.496, -1.597, -10.965], [-4.577, -7.408, -10.931], [-3.02, -2.882, -10.754], [-3.049, -8.677, -10.732], [-6.096, -8.682, -10.696], [-6.066, -2.874, -10.702], [-7.598, -11.572, -10.09], [-1.511, -5.768, -10.082], [-4.556, -11.567, -10.076], [-4.557, -5.75, -10.062], [-6.081, -11.556, -9.035], [-3.034, -11.553, -9.031], [-3.029, -5.747, -9.028], [-6.078, -5.747, -9.019], [-3.031, -2.896, -8.846], [-3.044, -8.703, -8.832], [-6.087, -8.707, -8.813], [-6.068, -2.897, -8.818], [-4.56, -8.668, -7.798], [-1.519, -2.863, -7.804], [-4.542, -2.861, -7.801], [-7.608, -8.669, -7.792], [-3.038, -0.042, -7.064], [-6.075, -0.047, -7.063], [-3.038, -5.85, -7.06], [-6.078, -5.853, -7.057], [-4.552, -1.244, -6.964], [-7.598, -7.052, -6.956], [-4.556, -7.051, -6.962], [-1.52, -1.243, -6.969], [-4.558, -10.271, -6.873], [-4.552, -4.462, -6.873], [-1.519, -4.462, -6.872], [-7.599, -10.272, -6.87], [-3.039, -11.458, -5.051], [-6.075, -11.457, -5.051], [-6.075, -5.649, -5.051], [-3.038, -5.649, -5.049], [-3.038, -8.846, -4.931], [-6.076, -8.846, -4.931], [-6.076, -3.038, -4.931], [-3.038, -3.038, -4.931], [-7.596, -10.055, -4.864], [-4.557, -10.055, -4.864], [-4.557, -4.247, -4.864], [-1.519, -4.247, -4.864], [-6.076, -1.428, -4.054], [-3.038, -1.428, -4.054], [-6.076, -7.236, -4.054], [-3.038, -7.236, -4.054], [-4.557, -1.385, -3.02], [-1.519, -1.385, -3.02], [-4.557, -7.193, -3.02], [-7.596, -7.193, -3.02], [-7.596, -10.19, -2.931], [-4.557, -10.19, -2.931], [-4.557, -4.382, -2.931], [-1.519, -4.382, -2.931], [-6.076, -10.147, -1.897], [-3.038, -10.147, -1.897], [-3.038, -4.339, -1.897], [-6.076, -4.339, -1.897], [-4.557, -1.52, -1.087], [-1.519, -1.52, -1.087], [-4.557, -7.328, -1.087], [-7.596, -7.328, -1.087], [-3.038, -2.729, -1.02], [-6.076, -2.729, -1.02], [-3.038, -8.537, -1.02], [-6.076, -8.537, -1.02], [-3.038, -0.118, -0.913], [-6.076, -0.118, -0.913], [-3.038, -5.926, -0.913], [-6.076, -5.926, -0.913], [-4.557, -1.303, 0.913], [-1.519, -1.303, 0.913], [-4.557, -7.111, 0.913], [-7.596, -7.111, 0.913], [-7.596, -10.308, 1.02], [-4.557, -10.308, 1.02], [-4.557, -4.5, 1.02], [-1.519, -4.5, 1.02], [-6.076, -11.517, 1.087], [-3.038, -11.517, 1.087], [-3.038, -5.709, 1.087], [-6.076, -5.709, 1.087], [-4.557, -2.89, 1.897], [-1.519, -2.89, 1.897], [-4.557, -8.698, 1.897], [-7.596, -8.698, 1.897], [-3.038, -2.847, 2.931], [-6.076, -2.847, 2.931], [-3.038, -8.655, 2.931], [-6.076, -8.655, 2.931], [-3.038, -0.036, 3.02], [-6.076, -0.036, 3.02], [-3.038, -5.844, 3.02], [-6.076, -5.844, 3.02], [-4.557, -11.61, 4.054], [-7.596, -11.61, 4.054], [-1.519, -5.802, 4.054], [-4.557, -5.802, 4.054], [-3.038, -2.982, 4.864], [-6.076, -2.982, 4.864], [-3.038, -8.79, 4.864], [-6.076, -8.79, 4.864], [-1.519, -4.192, 4.931], [-4.557, -4.192, 4.931], [-7.596, -10.0, 4.931], [-4.557, -10.0, 4.931], [-1.518, -1.579, 5.052], [-4.558, -1.58, 5.052], [-7.596, -7.388, 5.05], [-4.558, -7.388, 5.051], [-3.038, -8.576, 6.872], [-6.081, -8.575, 6.874], [-3.035, -2.764, 6.871], [-6.075, -2.765, 6.875], [-6.077, -0.18, 6.972], [-6.078, -5.987, 6.965], [-3.036, -5.986, 6.959], [-3.043, -0.179, 6.966], [-4.557, -7.185, 7.057], [-1.522, -1.376, 7.062], [-4.559, -1.38, 7.063], [-7.598, -7.187, 7.059], [-3.025, -4.367, 7.793], [-6.072, -4.368, 7.798], [-6.088, -10.176, 7.801], [-3.037, -10.175, 7.804], [-4.546, -4.333, 8.815], [-4.564, -10.143, 8.818], [-1.512, -4.335, 8.831], [-7.6, -10.144, 8.844], [-4.557, -7.292, 9.021], [-1.523, -1.486, 9.032], [-7.604, -7.293, 9.029], [-4.553, -1.483, 9.035], [-6.077, -7.286, 10.065], [-6.077, -1.47, 10.077], [-3.046, -7.269, 10.084], [-3.036, -1.466, 10.092], [-4.54, -4.356, 10.7], [-4.569, -10.163, 10.704], [-1.508, -4.361, 10.73], [-7.614, -10.157, 10.75], [-6.056, -5.63, 10.934], [-3.06, -11.44, 10.967], [-3.034, -5.625, 10.976], [-6.073, -11.43, 10.977], [-3.028, -3.107, 10.997], [-3.067, -8.905, 10.99], [-6.058, -3.105, 10.995], [-6.084, -8.908, 11.0], [-7.951, -10.527, 13.728], [-3.859, -1.179, 13.721], [-5.034, -6.742, 13.782], [-6.889, -4.964, 13.804], [-6.206, -1.595, 14.603], [-4.026, -4.491, 14.671], [-5.63, -10.08, 14.627], [-7.886, -7.194, 14.695], [-3.377, -11.058, 15.646], [-6.089, -3.726, 15.735], [-2.44, -0.611, 15.7], [-5.817, -7.942, 15.751], [-3.874, -6.553, 15.898], [-1.964, -5.118, 15.917], [-7.63, -9.497, 15.911], [-4.255, -2.183, 15.907], [-3.684, -8.779, 16.749], [-2.121, -2.882, 16.732], [-5.952, -5.836, 16.874], [-4.438, -0.032, 16.843], [-5.208, -2.967, 17.894], [-1.384, -0.014, 17.789], [-6.696, -8.709, 17.905], [-2.918, -5.852, 17.942], [-3.09, -3.66, 18.913], [-5.372, -0.768, 18.916], [-4.608, -9.477, 18.881], [-6.908, -6.566, 18.993], [-1.218, -2.184, 18.868], [-6.532, -10.892, 18.939], [-2.719, -8.027, 18.951], [-4.992, -5.115, 18.974], [-3.273, -1.462, 19.916], [-8.632, -10.214, 19.96], [-4.79, -7.295, 19.986], [-7.103, -4.376, 19.951], [-4.032, -4.392, 21.039], [-6.348, -1.473, 21.005], [-5.543, -10.17, 21.03], [-7.865, -7.305, 21.075], [-1.962, -5.114, 22.078], [-4.224, -2.208, 22.0], [-3.485, -10.912, 22.109], [-5.761, -8.005, 22.076], [-6.148, -3.646, 22.018], [-2.346, -0.734, 22.041], [-7.649, -9.485, 22.053], [-3.845, -6.578, 22.123], [-2.143, -2.916, 23.049], [-4.44, -0.058, 23.089], [-3.676, -8.754, 23.2], [-5.926, -5.798, 23.097]]}, "structure_relaxed_in_r2scan": {"lattice_angstrom": [[-6.077, 0.0, 0.0], [-3.038, -11.616, 0.0], [-0.528, 4.266, 40.996]], "species": ["As", "As", "As", "As", "Ni", "Ni", "Ni", "Ni", "Ni", "Ni", "Ni", "Ni", "As", "As", "As", "As", "As", "As", "As", "As", "O", "O", "O", "O", "O", "O", "O", "O", "Ga", "Ga", "Ga", "Ga", "Ga", "Ga", "Ga", "Ga", "O", "O", "O", "O", "O", "O", "O", "O", "Ga", "Ga", "Ga", "Ga", "Ga", "Ga", "Ga", "Ga", "O", "O", "O", "O", "O", "O", "O", "O", "O", "O", "O", "O", "O", "O", "O", "O", "Ga", "Ga", "Ga", "Ga", "Ga", "Ga", "Ga", "Ga", "O", "O", "O", "O", "O", "O", "O", "O", "Ga", "Ga", "Ga", "Ga", "Ga", "Ga", "Ga", "Ga", "O", "O", "O", "O", "O", "O", "O", "O", "O", "O", "O", "O", "O", "O", "O", "O", "Ga", "Ga", "Ga", "Ga", "Ga", "Ga", "Ga", "Ga", "O", "O", "O", "O", "O", "O", "O", "O", "Ga", "Ga", "Ga", "Ga", "Ga", "Ga", "Ga", "Ga", "O", "O", "O", "O", "O", "O", "O", "O", "O", "O", "O", "O", "O", "O", "O", "O", "Ga", "Ga", "Ga", "Ga", "Ga", "Ga", "Ga", "Ga", "O", "O", "O", "O", "O", "O", "O", "O", "Ga", "Ga", "Ga", "Ga", "Ga", "Ga", "Ga", "Ga", "O", "O", "O", "O", "O", "O", "O", "O", "As", "As", "As", "As", "As", "As", "As", "As", "Ni", "Ni", "Ni", "Ni", "Ni", "Ni", "Ni", "Ni", "As", "As", "As", "As", "As", "As", "As", "As", "Ni", "Ni", "Ni", "Ni", "Ni", "Ni", "Ni", "Ni", "As", "As", "As", "As", "As", "As", "As", "As", "Ni", "Ni", "Ni", "Ni", "Ni", "Ni", "Ni", "Ni", "As", "As", "As", "As"], "cartesian_positions_angstrom": [[-3.146, -1.373, -16.877], [-4.678, -7.191, -16.907], [-8.482, -10.109, -16.722], [-6.956, -4.27, -16.729], [-6.347, -10.852, -15.93], [-3.02, -3.51, -15.922], [-2.614, -7.85, -15.916], [-6.725, -6.515, -15.879], [-4.805, -5.08, -15.762], [-5.165, -0.794, -15.693], [-4.53, -9.304, -15.744], [-1.159, -1.977, -15.619], [-2.741, -5.782, -14.689], [-5.072, -2.954, -14.639], [-6.592, -8.592, -14.688], [-4.369, -11.427, -14.583], [-3.77, -8.093, -13.816], [-5.528, -6.258, -13.796], [-3.74, -0.22, -13.779], [-2.69, -2.48, -13.773], [-7.607, -9.934, -10.961], [-4.552, -4.132, -10.97], [-4.577, -9.933, -10.968], [-7.6, -7.417, -10.943], [-1.496, -4.131, -10.96], [-4.559, -1.61, -10.945], [-1.496, -1.604, -10.943], [-4.58, -7.416, -10.895], [-3.023, -2.881, -10.75], [-3.05, -8.678, -10.732], [-6.096, -8.684, -10.692], [-6.065, -2.876, -10.7], [-7.598, -11.575, -10.072], [-1.516, -5.77, -10.073], [-4.557, -11.571, -10.073], [-4.56, -5.756, -10.052], [-6.078, -11.561, -9.016], [-3.039, -11.558, -9.011], [-3.033, -5.747, -9.009], [-6.082, -5.746, -9.001], [-3.032, -2.892, -8.836], [-3.044, -8.703, -8.822], [-6.088, -8.707, -8.801], [-6.068, -2.894, -8.808], [-4.56, -8.666, -7.798], [-1.519, -2.861, -7.804], [-4.542, -2.859, -7.801], [-7.61, -8.668, -7.791], [-3.037, -0.042, -7.059], [-6.076, -0.047, -7.058], [-3.039, -5.85, -7.055], [-6.079, -5.853, -7.053], [-4.553, -1.244, -6.95], [-7.6, -7.052, -6.943], [-4.558, -7.051, -6.948], [-1.52, -1.245, -6.954], [-4.558, -10.272, -6.863], [-4.553, -4.463, -6.862], [-1.52, -4.462, -6.862], [-7.6, -10.274, -6.86], [-3.039, -11.454, -5.037], [-6.076, -11.452, -5.036], [-6.076, -5.644, -5.037], [-3.039, -5.644, -5.034], [-3.038, -8.846, -4.931], [-6.076, -8.846, -4.931], [-6.076, -3.038, -4.931], [-3.038, -3.038, -4.931], [-7.596, -10.055, -4.864], [-4.557, -10.055, -4.864], [-4.557, -4.247, -4.864], [-1.519, -4.247, -4.864], [-6.076, -1.428, -4.054], [-3.038, -1.428, -4.054], [-6.076, -7.236, -4.054], [-3.038, -7.236, -4.054], [-4.557, -1.385, -3.02], [-1.519, -1.385, -3.02], [-4.557, -7.193, -3.02], [-7.596, -7.193, -3.02], [-7.596, -10.19, -2.931], [-4.557, -10.19, -2.931], [-4.557, -4.382, -2.931], [-1.519, -4.382, -2.931], [-6.076, -10.147, -1.897], [-3.038, -10.147, -1.897], [-3.038, -4.339, -1.897], [-6.076, -4.339, -1.897], [-4.557, -1.52, -1.087], [-1.519, -1.52, -1.087], [-4.557, -7.328, -1.087], [-7.596, -7.328, -1.087], [-3.038, -2.729, -1.02], [-6.076, -2.729, -1.02], [-3.038, -8.537, -1.02], [-6.076, -8.537, -1.02], [-3.038, -0.118, -0.913], [-6.076, -0.118, -0.913], [-3.038, -5.926, -0.913], [-6.076, -5.926, -0.913], [-4.557, -1.303, 0.913], [-1.519, -1.303, 0.913], [-4.557, -7.111, 0.913], [-7.596, -7.111, 0.913], [-7.596, -10.308, 1.02], [-4.557, -10.308, 1.02], [-4.557, -4.5, 1.02], [-1.519, -4.5, 1.02], [-6.076, -11.517, 1.087], [-3.038, -11.517, 1.087], [-3.038, -5.709, 1.087], [-6.076, -5.709, 1.087], [-4.557, -2.89, 1.897], [-1.519, -2.89, 1.897], [-4.557, -8.698, 1.897], [-7.596, -8.698, 1.897], [-3.038, -2.847, 2.931], [-6.076, -2.847, 2.931], [-3.038, -8.655, 2.931], [-6.076, -8.655, 2.931], [-3.038, -0.036, 3.02], [-6.076, -0.036, 3.02], [-3.038, -5.844, 3.02], [-6.076, -5.844, 3.02], [-4.557, -11.61, 4.054], [-7.596, -11.61, 4.054], [-1.519, -5.802, 4.054], [-4.557, -5.802, 4.054], [-3.038, -2.982, 4.864], [-6.076, -2.982, 4.864], [-3.038, -8.79, 4.864], [-6.076, -8.79, 4.864], [-1.519, -4.192, 4.931], [-4.557, -4.192, 4.931], [-7.596, -10.0, 4.931], [-4.557, -10.0, 4.931], [-1.518, -1.584, 5.037], [-4.558, -1.585, 5.036], [-7.595, -7.394, 5.034], [-4.557, -7.393, 5.037], [-3.037, -8.574, 6.862], [-6.081, -8.574, 6.863], [-3.034, -2.762, 6.86], [-6.076, -2.764, 6.863], [-6.076, -0.174, 6.954], [-6.075, -5.985, 6.949], [-3.033, -5.984, 6.943], [-3.042, -0.176, 6.952], [-4.554, -7.183, 7.054], [-1.52, -1.373, 7.058], [-4.559, -1.377, 7.059], [-7.595, -7.186, 7.055], [-3.023, -4.368, 7.791], [-6.074, -4.369, 7.798], [-6.091, -10.176, 7.802], [-3.038, -10.175, 7.804], [-4.546, -4.328, 8.801], [-4.566, -10.141, 8.809], [-1.513, -4.332, 8.822], [-7.602, -10.142, 8.836], [-4.552, -7.288, 9.001], [-1.518, -1.477, 9.012], [-7.6, -7.288, 9.009], [-4.556, -1.475, 9.016], [-6.073, -7.278, 10.053], [-6.076, -1.464, 10.073], [-3.041, -7.266, 10.073], [-3.035, -1.46, 10.072], [-4.538, -4.351, 10.692], [-4.568, -10.159, 10.7], [-1.507, -4.357, 10.731], [-7.61, -10.155, 10.75], [-6.054, -5.619, 10.896], [-3.061, -11.431, 10.944], [-3.034, -5.618, 10.944], [-6.074, -11.425, 10.947], [-3.026, -3.101, 10.961], [-3.061, -8.904, 10.96], [-6.057, -3.102, 10.967], [-6.081, -8.902, 10.969], [-7.937, -10.546, 13.77], [-3.845, -1.188, 13.773], [-5.11, -6.774, 13.794], [-6.849, -4.926, 13.812], [-6.252, -1.595, 14.579], [-4.036, -4.428, 14.683], [-5.554, -10.069, 14.634], [-7.88, -7.249, 14.678], [-3.392, -11.047, 15.615], [-6.098, -3.717, 15.743], [-2.426, -0.609, 15.689], [-5.822, -7.944, 15.763], [-3.9, -6.51, 15.868], [-1.929, -5.185, 15.908], [-7.604, -9.519, 15.919], [-4.273, -2.179, 15.923], [-3.669, -8.755, 16.724], [-2.143, -2.919, 16.716], [-5.943, -5.833, 16.903], [-4.444, -0.041, 16.872], [-5.227, -2.971, 17.903], [-1.383, -0.012, 17.786], [-6.683, -8.702, 17.906], [-2.925, -5.852, 17.925], [-3.111, -3.66, 18.893], [-5.391, -0.753, 18.952], [-4.603, -9.482, 18.858], [-6.91, -6.563, 18.993], [-1.226, -2.178, 18.844], [-6.521, -10.896, 18.943], [-2.708, -8.028, 18.934], [-4.996, -5.124, 19.004], [-3.276, -1.469, 19.909], [-8.633, -10.204, 19.956], [-4.785, -7.3, 19.976], [-7.121, -4.374, 19.936], [-4.028, -4.385, 21.053], [-6.367, -1.46, 21.016], [-5.558, -10.174, 21.036], [-7.876, -7.293, 21.081], [-1.961, -5.104, 22.091], [-4.243, -2.196, 21.995], [-3.511, -10.894, 22.135], [-5.761, -8.008, 22.04], [-6.156, -3.636, 21.99], [-2.366, -0.735, 22.057], [-7.67, -9.481, 22.048], [-3.849, -6.581, 22.149], [-2.152, -2.911, 23.064], [-4.47, -0.059, 23.087], [-3.694, -8.748, 23.205], [-5.924, -5.789, 23.088]]}}, {"contact_face": "(10-10)", "contact_strains_percent": [3.9, -6.0], "area_angstrom2": 52.9, "formula": "As30Ga48Ni24O72", "electron_barrier_eV": 1.33, "hole_barrier_eV": 2.86, "interface_energy_J_per_m2": 1.44, "k_mesh": [6, 4, 1], "largest_force_eV_per_angstrom": 0.1, "relaxation_settled": true, "thickest_mixed_layer_angstrom": 0.0, "contact_atoms": 54, "contact_atoms_over_3.6_angstrom_from_the_semiconductors": 48, "structure_from_the_learned_potential": {"lattice_angstrom": [[0.0, 5.808, 0.0], [-9.115, 0.0, 0.0], [1.484, 1.28, 40.818]], "species": ["As", "As", "As", "Ni", "Ni", "Ni", "Ni", "Ni", "Ni", "As", "As", "As", "As", "As", "As", "O", "O", "O", "O", "O", "O", "Ga", "Ga", "Ga", "Ga", "Ga", "Ga", "O", "O", "O", "O", "O", "O", "Ga", "Ga", "Ga", "Ga", "Ga", "Ga", "O", "O", "O", "O", "O", "O", "O", "O", "O", "O", "O", "O", "Ga", "Ga", "Ga", "Ga", "Ga", "Ga", "O", "O", "O", "O", "O", "O", "Ga", "Ga", "Ga", "Ga", "Ga", "Ga", "O", "O", "O", "O", "O", "O", "O", "O", "O", "O", "O", "O", "Ga", "Ga", "Ga", "Ga", "Ga", "Ga", "O", "O", "O", "O", "O", "O", "Ga", "Ga", "Ga", "Ga", "Ga", "Ga", "O", "O", "O", "O", "O", "O", "O", "O", "O", "O", "O", "O", "Ga", "Ga", "Ga", "Ga", "Ga", "Ga", "O", "O", "O", "O", "O", "O", "Ga", "Ga", "Ga", "Ga", "Ga", "Ga", "O", "O", "O", "O", "O", "O", "As", "As", "As", "As", "As", "As", "Ni", "Ni", "Ni", "Ni", "Ni", "Ni", "As", "As", "As", "As", "As", "As", "Ni", "Ni", "Ni", "Ni", "Ni", "Ni", "As", "As", "As", "As", "As", "As", "Ni", "Ni", "Ni", "Ni", "Ni", "Ni", "As", "As", "As"], "cartesian_positions_angstrom": [[-7.567, 1.108, -16.773], [-1.55, 4.945, -16.736], [-4.558, 3.0, -16.698], [-8.46, 4.942, -15.966], [-2.312, 2.932, -15.776], [-3.666, 5.006, -15.686], [-6.842, 3.076, -15.739], [-5.343, 1.089, -15.492], [-0.901, 0.944, -15.356], [0.0, 3.062, -14.642], [-3.064, 1.089, -14.372], [-6.556, 5.134, -14.415], [-3.378, 3.562, -13.706], [-8.97, 5.359, -13.641], [-5.757, 2.815, -13.646], [-1.51, 1.686, -11.006], [-7.618, 1.662, -10.995], [-4.54, 1.675, -10.987], [-7.611, 4.197, -10.966], [-1.499, 4.215, -10.953], [-4.564, 4.22, -10.95], [-6.086, 2.925, -10.762], [-3.029, 2.955, -10.745], [-0.002, 2.93, -10.696], [-1.514, 0.058, -10.074], [-7.6, 0.035, -10.07], [-4.554, 0.053, -10.058], [-6.082, 0.064, -9.024], [-3.029, 0.066, -9.021], [-0.0, 0.062, -9.018], [-6.082, 2.908, -8.851], [-3.031, 2.913, -8.841], [-0.0, 2.907, -8.812], [-4.559, 2.945, -7.823], [-7.586, 2.943, -7.799], [-1.525, 2.947, -7.792], [-6.076, 5.763, -7.059], [-3.039, 5.763, -7.058], [0.0, 5.761, -7.056], [-4.558, 4.56, -6.974], [-7.592, 4.561, -6.961], [-1.52, 4.563, -6.953], [-4.557, 1.349, -6.878], [-7.592, 1.343, -6.869], [-1.521, 1.344, -6.868], [-3.042, 0.158, -5.05], [0.001, 0.158, -5.049], [-6.073, 0.158, -5.05], [-3.038, 2.77, -4.931], [0.0, 2.77, -4.931], [-6.076, 2.77, -4.931], [-1.519, 1.561, -4.864], [-7.596, 1.561, -4.864], [-4.557, 1.561, -4.864], [-3.038, 4.38, -4.054], [0.0, 4.38, -4.054], [-6.076, 4.38, -4.054], [-1.519, 4.423, -3.02], [-7.596, 4.423, -3.02], [-4.557, 4.423, -3.02], [-1.519, 1.426, -2.931], [-7.596, 1.426, -2.931], [-4.557, 1.426, -2.931], [0.0, 1.469, -1.897], [-6.076, 1.469, -1.897], [-3.038, 1.469, -1.897], [-1.519, 4.288, -1.087], [-7.596, 4.288, -1.087], [-4.557, 4.288, -1.087], [0.0, 3.079, -1.02], [-6.076, 3.079, -1.02], [-3.038, 3.079, -1.02], [0.0, 5.69, -0.913], [-6.076, 5.69, -0.913], [-3.038, 5.69, -0.913], [-1.519, 4.504, 0.913], [-7.596, 4.504, 0.913], [-4.557, 4.504, 0.913], [-1.519, 1.308, 1.02], [-7.596, 1.308, 1.02], [-4.557, 1.308, 1.02], [0.0, 0.099, 1.087], [-6.076, 0.099, 1.087], [-3.038, 0.099, 1.087], [-1.519, 2.918, 1.897], [-7.596, 2.918, 1.897], [-4.557, 2.918, 1.897], [0.0, 2.961, 2.931], [-6.076, 2.961, 2.931], [-3.038, 2.961, 2.931], [0.0, 5.772, 3.02], [-6.076, 5.772, 3.02], [-3.038, 5.772, 3.02], [-7.596, 0.006, 4.054], [-4.557, 0.006, 4.054], [-1.519, 0.006, 4.054], [0.0, 2.826, 4.864], [-6.076, 2.826, 4.864], [-3.038, 2.826, 4.864], [-7.596, 1.616, 4.931], [-4.557, 1.616, 4.931], [-1.519, 1.616, 4.931], [-7.597, 4.228, 5.049], [-4.553, 4.229, 5.052], [-1.522, 4.229, 5.052], [-6.075, 3.043, 6.868], [-0.002, 3.044, 6.869], [-3.038, 3.038, 6.878], [-6.076, 5.632, 6.956], [-0.004, 5.634, 6.963], [-3.039, 5.634, 6.976], [-7.598, 4.435, 7.056], [-4.558, 4.432, 7.058], [-1.522, 4.432, 7.059], [-6.069, 1.441, 7.793], [-0.006, 1.444, 7.8], [-3.034, 1.443, 7.822], [-7.593, 1.477, 8.814], [-4.562, 1.472, 8.84], [-1.512, 1.477, 8.849], [-7.595, 4.326, 9.019], [-4.566, 4.321, 9.022], [-1.514, 4.324, 9.024], [-3.041, 4.334, 10.06], [-9.11, 4.353, 10.072], [-6.081, 4.33, 10.076], [-7.594, 1.458, 10.699], [-4.568, 1.433, 10.744], [-1.509, 1.462, 10.76], [-3.03, 0.167, 10.95], [-6.096, 0.171, 10.959], [-9.099, 0.19, 10.968], [-3.055, 2.71, 10.991], [-9.093, 2.726, 10.997], [-6.087, 2.703, 11.008], [-1.845, 1.59, 13.654], [-7.744, 4.832, 13.647], [-4.217, 0.816, 13.713], [-1.039, 5.068, 14.424], [-4.523, 3.299, 14.366], [-7.589, 1.323, 14.65], [-6.687, 3.444, 15.354], [-2.253, 3.302, 15.49], [-0.754, 1.309, 15.741], [-3.934, 5.187, 15.697], [-5.28, 1.458, 15.776], [-8.249, 5.254, 15.971], [-3.035, 1.385, 16.701], [-6.046, 5.251, 16.741], [-0.03, 3.279, 16.775], [-0.055, 0.433, 17.853], [-6.134, 2.416, 17.735], [-2.989, 4.239, 17.642], [-0.806, 4.268, 18.868], [-6.836, 0.423, 18.829], [-3.78, 2.368, 18.794], [-8.366, 2.351, 18.875], [-5.313, 4.3, 18.822], [-2.319, 0.386, 18.828], [-7.626, 4.304, 19.9], [-4.558, 0.435, 19.868], [-1.545, 2.322, 19.93], [-1.55, 5.232, 20.954], [-7.598, 1.365, 20.92], [-4.563, 3.345, 20.892], [-2.324, 3.304, 22.027], [-8.384, 5.25, 21.99], [-5.296, 1.405, 21.954], [-0.8, 1.367, 22.004], [-6.858, 3.317, 21.945], [-3.792, 5.28, 21.998], [0.025, 3.254, 23.083], [-6.057, 5.236, 22.968], [-3.118, 1.429, 23.182]]}, "structure_relaxed_in_r2scan": {"lattice_angstrom": [[0.0, 5.808, 0.0], [-9.115, 0.0, 0.0], [1.497, 1.275, 40.895]], "species": ["As", "As", "As", "Ni", "Ni", "Ni", "Ni", "Ni", "Ni", "As", "As", "As", "As", "As", "As", "O", "O", "O", "O", "O", "O", "Ga", "Ga", "Ga", "Ga", "Ga", "Ga", "O", "O", "O", "O", "O", "O", "Ga", "Ga", "Ga", "Ga", "Ga", "Ga", "O", "O", "O", "O", "O", "O", "O", "O", "O", "O", "O", "O", "Ga", "Ga", "Ga", "Ga", "Ga", "Ga", "O", "O", "O", "O", "O", "O", "Ga", "Ga", "Ga", "Ga", "Ga", "Ga", "O", "O", "O", "O", "O", "O", "O", "O", "O", "O", "O", "O", "Ga", "Ga", "Ga", "Ga", "Ga", "Ga", "O", "O", "O", "O", "O", "O", "Ga", "Ga", "Ga", "Ga", "Ga", "Ga", "O", "O", "O", "O", "O", "O", "O", "O", "O", "O", "O", "O", "Ga", "Ga", "Ga", "Ga", "Ga", "Ga", "O", "O", "O", "O", "O", "O", "Ga", "Ga", "Ga", "Ga", "Ga", "Ga", "O", "O", "O", "O", "O", "O", "As", "As", "As", "As", "As", "As", "Ni", "Ni", "Ni", "Ni", "Ni", "Ni", "As", "As", "As", "As", "As", "As", "Ni", "Ni", "Ni", "Ni", "Ni", "Ni", "As", "As", "As", "As", "As", "As", "Ni", "Ni", "Ni", "Ni", "Ni", "Ni", "As", "As", "As"], "cartesian_positions_angstrom": [[-7.543, 1.106, -16.826], [-1.56, 4.944, -16.799], [-4.567, 3.029, -16.777], [-8.475, 4.931, -16.038], [-2.324, 2.911, -15.806], [-3.665, 5.056, -15.781], [-6.849, 3.104, -15.776], [-5.353, 1.105, -15.509], [-0.954, 0.908, -15.349], [-0.023, 3.046, -14.699], [-3.114, 1.067, -14.333], [-6.574, 5.134, -14.437], [-3.382, 3.672, -13.818], [-9.022, 5.371, -13.713], [-5.733, 2.801, -13.708], [-1.507, 1.684, -10.978], [-7.612, 1.667, -10.971], [-4.538, 1.678, -10.955], [-7.605, 4.194, -10.937], [-1.502, 4.205, -10.933], [-4.554, 4.209, -10.928], [-6.08, 2.927, -10.748], [-3.026, 2.946, -10.721], [0.002, 2.932, -10.687], [-1.513, 0.05, -10.067], [-7.596, 0.036, -10.062], [-4.551, 0.045, -10.054], [-6.077, 0.059, -9.009], [-3.028, 0.06, -9.005], [0.001, 0.058, -9.003], [-6.078, 2.911, -8.837], [-3.029, 2.916, -8.822], [0.001, 2.912, -8.8], [-4.559, 2.947, -7.815], [-7.584, 2.947, -7.797], [-1.521, 2.95, -7.784], [-6.074, 5.764, -7.054], [-3.037, 5.764, -7.052], [0.003, 5.763, -7.051], [-4.556, 4.562, -6.96], [-7.591, 4.564, -6.95], [-1.517, 4.566, -6.941], [-4.557, 1.346, -6.87], [-7.591, 1.343, -6.863], [-1.519, 1.343, -6.86], [-3.041, 0.164, -5.037], [0.003, 0.164, -5.037], [-6.073, 0.164, -5.038], [-3.038, 2.77, -4.931], [0.0, 2.77, -4.931], [-6.076, 2.77, -4.931], [-1.519, 1.561, -4.864], [-7.596, 1.561, -4.864], [-4.557, 1.561, -4.864], [-3.038, 4.38, -4.054], [0.0, 4.38, -4.054], [-6.076, 4.38, -4.054], [-1.519, 4.423, -3.02], [-7.596, 4.423, -3.02], [-4.557, 4.423, -3.02], [-1.519, 1.426, -2.931], [-7.596, 1.426, -2.931], [-4.557, 1.426, -2.931], [0.0, 1.469, -1.897], [-6.076, 1.469, -1.897], [-3.038, 1.469, -1.897], [-1.519, 4.288, -1.087], [-7.596, 4.288, -1.087], [-4.557, 4.288, -1.087], [0.0, 3.079, -1.02], [-6.076, 3.079, -1.02], [-3.038, 3.079, -1.02], [0.0, 5.69, -0.913], [-6.076, 5.69, -0.913], [-3.038, 5.69, -0.913], [-1.519, 4.504, 0.913], [-7.596, 4.504, 0.913], [-4.557, 4.504, 0.913], [-1.519, 1.308, 1.02], [-7.596, 1.308, 1.02], [-4.557, 1.308, 1.02], [0.0, 0.099, 1.087], [-6.076, 0.099, 1.087], [-3.038, 0.099, 1.087], [-1.519, 2.918, 1.897], [-7.596, 2.918, 1.897], [-4.557, 2.918, 1.897], [0.0, 2.961, 2.931], [-6.076, 2.961, 2.931], [-3.038, 2.961, 2.931], [0.0, 5.772, 3.02], [-6.076, 5.772, 3.02], [-3.038, 5.772, 3.02], [-7.596, 0.006, 4.054], [-4.557, 0.006, 4.054], [-1.519, 0.006, 4.054], [0.0, 2.826, 4.864], [-6.076, 2.826, 4.864], [-3.038, 2.826, 4.864], [-7.596, 1.616, 4.931], [-4.557, 1.616, 4.931], [-1.519, 1.616, 4.931], [-7.598, 4.223, 5.038], [-4.554, 4.223, 5.037], [-1.522, 4.223, 5.038], [-6.077, 3.045, 6.86], [-0.005, 3.044, 6.863], [-3.039, 3.041, 6.869], [-6.077, 5.63, 6.941], [-0.005, 5.632, 6.951], [-3.039, 5.633, 6.961], [-7.598, 4.433, 7.051], [-4.558, 4.432, 7.052], [-1.522, 4.431, 7.054], [-6.074, 1.438, 7.785], [-0.012, 1.441, 7.797], [-3.037, 1.44, 7.816], [-7.596, 1.476, 8.799], [-4.566, 1.473, 8.823], [-1.518, 1.478, 8.839], [-7.596, 4.329, 9.002], [-4.567, 4.326, 9.005], [-1.519, 4.327, 9.009], [-3.044, 4.342, 10.055], [-9.113, 4.352, 10.061], [-6.082, 4.337, 10.065], [-7.598, 1.455, 10.686], [-4.57, 1.442, 10.723], [-1.515, 1.462, 10.752], [-3.041, 0.181, 10.924], [-6.094, 0.182, 10.93], [-9.104, 0.194, 10.935], [-3.057, 2.714, 10.962], [-9.096, 2.721, 10.971], [-6.089, 2.704, 10.978], [-1.87, 1.587, 13.684], [-7.696, 4.826, 13.693], [-4.22, 0.717, 13.796], [-1.026, 5.067, 14.417], [-4.489, 3.328, 14.307], [-7.578, 1.346, 14.674], [-6.648, 3.482, 15.33], [-2.251, 3.285, 15.472], [-0.751, 1.29, 15.752], [-3.935, 5.144, 15.757], [-5.276, 1.482, 15.781], [-8.239, 5.272, 16.016], [-3.035, 1.364, 16.752], [-6.039, 5.258, 16.774], [-0.058, 3.288, 16.8], [-0.077, 0.452, 17.869], [-6.112, 2.414, 17.748], [-2.941, 4.217, 17.65], [-0.794, 4.266, 18.875], [-6.837, 0.428, 18.855], [-3.781, 2.369, 18.802], [-8.354, 2.357, 18.882], [-5.283, 4.316, 18.839], [-2.35, 0.373, 18.878], [-7.607, 4.3, 19.928], [-4.591, 0.469, 19.898], [-1.557, 2.326, 19.976], [-1.513, 5.2, 20.969], [-7.611, 1.369, 20.94], [-4.547, 3.343, 20.892], [-2.323, 3.299, 22.066], [-8.382, 5.241, 22.013], [-5.309, 1.402, 21.994], [-0.82, 1.353, 22.03], [-6.864, 3.312, 21.987], [-3.754, 5.296, 21.99], [0.008, 3.255, 23.12], [-6.028, 5.218, 23.001], [-3.16, 1.449, 23.217]]}}], "notes_on_the_results": {"notes": ["the search could add or remove atoms at the chemical potentials given, as if from a reservoir, and the interface energy includes what that gained; had the two crystals been their only source, with pure elements left over, the same cells would give 1.72 J/m², or less if those elements reacted in turn", "the valence edge is the highest level on the k-mesh, without spin–orbit coupling, so the gap and the hole barrier may be a little over this method's converged values"]}, "run_times": ["structure search with the learned potential PET-MAD, 2 runs (174 to 232 atoms): 749 to 987 s each on 16 vCPUs (AMD EPYC, Intel Xeon).", "r²SCAN relaxation, 2 runs (174 to 232 atoms): 221 to 557 s each on 16 vCPUs (AMD EPYC, Intel Xeon).", "r²SCAN single point (232 atoms): 1,264 s on 16 vCPUs (AMD EPYC).", "r²SCAN single point (174 atoms): 378 s on 16 vCPUs (Intel Xeon)."]}